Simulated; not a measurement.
{"formula": "MgNiPdO4", "space_group": "Imma", "property": "Bader charges", "method": {"name": "r²SCAN+U (U = 2.4 eV on Ni), with Bader's analysis of the density", "program": "our DFT code", "known_error": "In our tests on over 100 crystals, our DFT code's and VASP's mean charges of an element differed by 0.01 e in the median, and by about 0.3 e at most, in perchlorates, where our DFT code's match a calculation with all the electrons."}, "notes": ["Sites are numbered by element in the order of the structure's list, and are given only where an element's atoms differ by 0.05 e or more.", "A Bader charge is not an oxidation state: in a salt it's usually smaller, and in an alloy it also counts how the atoms share the space.", "Our own script averages the atoms' charges, and gives any maximum of the density on a bond between two like atoms of a non-metal or metalloid to those atoms.", "The remaining notes are on the crystal's structure and ground state.", "In our tests on oxides of divalent Mn or Ni, the gap in r²SCAN with a U was mostly too narrow, by up to 1.8 eV.", "r²SCAN+U can choose the wrong magnetic order, or give one to a crystal that really has none."], "structure": {"cell": {"a": 5.896, "b": 6.024, "c": 8.585}, "sites": [["Mg", "4e", 0, 0.25, 0.6405], ["Ni", "4c", 0.25, 0.25, 0.25], ["Pd", "4a", 0, 0, 0], ["O", "8h", 0, 0.0179, 0.2331], ["O", "8i", 0.2276, 0.25, 0.0038]], "relaxed_in": "r²SCAN+U (U = 2.4 eV on Ni)", "starting_structure": "a calculated one from the Alexandria database"}, "values": {"mean_charges_e": {"Mg": 1.75, "Ni": 1.33, "Pd": 1.5, "O": -1.14}, "charges_of_unlike_sites_e": {"O1": -1.22, "O2": -1.07}, "mean_basin_volumes_Å3": {"Mg": 5.4, "Ni": 8.6, "Pd": 10.8, "O": 12.9}}, "ground_state": {"method": "r²SCAN+U", "program": "our DFT code", "energy_above_hull_meV_per_atom": 10, "magnetic_order": "antiferromagnetic"}, "run_times": {"this_property": ["Our DFT code, r²SCAN+U single point with Bader charges (28 atoms, 144 k-points, spin-polarised): 56 s on 16 vCPUs (AMD EPYC)."]}}